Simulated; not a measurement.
{"formula": "Cu2Al2Te3S", "space_group": "C2", "property": "point defect", "of": {"defect": "Si on Al's site"}, "method": {"name": "r²SCAN+rVV10 supercell at one k-point, searched from several starting structures in PBEsol, corrected for its size, and set against HSE06's band edges", "program": "VASP 6.6.1, with our DFT code for the band edges and the permittivity, and pydefect 0.10.1 for the correction", "known_error": "Twenty donors' levels were 0.15 eV from measured ones on average, but the seven deeper than 0.1 eV were 0.4 off and the worst 1.4; formation energies were 0.5 eV off for Schottky and Frenkel pairs, nearly all in halides, and a like calculation of neutral oxygen vacancies was 0.8 eV off."}, "notes": ["Charges from +1 to −3 were calculated, in a supercell of 48 atoms whose images lie 10.9 Å apart. There, at one mean-value k-point, away from Γ, VASP relaxed 22 defect structures with PBEsol, and then, with r²SCAN+rVV10, the best at each charge that the defect held. A relaxation stops, often at its first step in the second functional, once it is predicted to gain under 4 meV more in the first or 8 meV in the second, and that gain is counted. One that runs out of steps may have up to 50 meV left. The size correction (after Kumagai and Oba) uses a static permittivity of 9.6 to 10.1 by axis.", "The remaining notes are on the crystal's structure and ground state.", "r²SCAN+rVV10 puts Cu's and Ag's filled d levels too high, so such a compound's gap is typically 0.6 to 1.1 eV too narrow, and can close."], "caution": "Some of these results are doubtful; see the notes after them.", "values": {"host_band_gap_eV": 2.06, "stable_charges": [1, 0, -1], "transition_levels": [{"charges": "+1/0", "above_valence_band_eV": 1.38, "below_conduction_band_eV": 0.68}, {"charges": "0/-1", "above_valence_band_eV": 1.49, "below_conduction_band_eV": 0.57}], "formation_energy_with_fermi_level_at_valence_band_top_eV": {"+1": 0.38, "0": 1.76, "-1": 3.25, "-2": 5.52, "-3": 7.8}, "formation_energy_with_fermi_level_in_mid_gap_eV": 1.41, "growth_for_these_energies": {"favours_the_defect": "most", "chemical_potentials_from_elements_at_0_K_eV": {"Si": -0.44, "Al": -1.2}, "in_equilibrium_with": ["the phases into which the crystal would decompose, in its place", "elemental Cu", "solid Cu₇Te₄ from OQMD", "solid CuAlTe₂ from the Materials Project", "solid Cu₄Si from our own calculations"]}, "unpaired_electrons": {"+1": 0, "0": 1, "-1": 0}, "capture_of_a_carrier": {"charge_before": 0, "captures": "hole", "zero_phonon_line_eV": 1.38, "relaxation_energy_eV": 0.35, "mean_phonon_energy_meV": 24, "huang_rhys_factor": 14.6, "classical_barrier_to_nonradiative_capture_eV": 0.75, "emission_peak_if_radiative_eV": 1.03, "emission_width_at_300_K_eV": 0.33}}, "structure": {"cell": {"a": 12.879, "b": 5.823, "c": 5.836, "beta": 116.21}, "sites": [["Cu", "4c", 0.1137, 0, 0.8369], ["Al", "4c", 0.1178, 0.4522, 0.387], ["Te", "2a", 0, 0.7277, 0], ["Te", "4c", 0.2496, 0.7212, 0.7611], ["S", "2b", 0, 0.229, 0.5]], "relaxed_in": "r²SCAN+rVV10", "starting_structure": "a calculated one from the Open Quantum Materials Database"}, "ground_state": {"method": "r²SCAN+rVV10", "program": "our DFT code", "energy_above_hull_meV_per_atom": 33, "magnetic_order": "none"}, "notes_on_the_results": {"notes": ["Aligned by the mean electrostatic potential, HSE06's valence-band top lies 0.55 eV below r²SCAN+rVV10's, and its conduction-band bottom 0.09 eV above r²SCAN+rVV10's, whose gap is 1.42 eV with the supercell's settings. These values leave out spin–orbit coupling, which narrows the ground state's gap by 0.07 eV. Unless it is said below, a deep level stays put while those edges move, so its depth changes by that edge's shift.", "At a charge of +1, it has 1 S at 2.23 Å and 3 Te at 2.56 Å, where Al had 1 S at 2.30 Å and 3 Te at 2.60 to 2.64 Å. At a charge of 0, with one unpaired electron and 70% of the atoms' spin on one Si, one S and two Te, it has 1 S at 2.38 Å and 3 Te at 2.64 to 2.67 Å, where Al had 1 S at 2.30 Å and 3 Te at 2.60 to 2.64 Å. At a charge of −1, it has 1 S at 2.38 Å, 2 Cu at 2.57 to 2.81 Å and 2 Te at 2.67 to 2.73 Å, where Al had 1 S at 2.30 Å and 3 Te at 2.60 to 2.64 Å (of which 1 Te is now 4.03 Å away), and lies 1.6 Å off the site.", "At a charge of −3 it or the atoms near it can rearrange, but the best such structure that was found misses being stable by 0.43 eV where it comes nearest: it has 1 Cu at 2.33 Å, 2 Te at 2.71 to 2.76 Å, 1 Al at 2.80 Å and 1 S at 2.83 Å, where Al had 1 S at 2.30 Å and 3 Te at 2.60 to 2.64 Å (of which 1 Te is now 3.15 Å away), and lies 0.7 Å off the site, and one Cu atom has moved 1.1 Å towards the defect's site.", "These energies put the crystal 33 meV per atom above its competing phases of other formulas, so it is taken as level with them, which narrows the chemical potentials' range or fixes them.", "At a charge of 0 the defect can capture a hole from the valence-band top, which frees 1.38 eV. The atoms then move, by 3.7 amu^½ Å in mass-weighted distance, and give 0.35 eV to phonons, so the emission peaks at 1.03 eV. Of that relaxation, 0.03 eV is the correction for the cell's size, mostly for the ions' polarisation beyond it. The motion and its forces are only those within the cell. By the forces that set off that motion, the phonons' mean energy is 24 meV, and so the Huang–Rhys factor is 15. That makes the band 0.22 eV wide at half its height in the cold, and 0.33 eV at 300 K. The two states' parabolas cross 0.75 eV up, which is the classical barrier to capture without light. Any error in HSE06's gap passes into these energies. Stiff modes rule the phonons' mean energy, so the Huang–Rhys factor is a lower bound. In our tests in GaN, this method's emission peaks were 0.15 to 0.9 eV too low.", "These further numbers aren't settled. At a charge of 0 the search for a trapped electron found one that is bound by 0.54 eV, but only 24% of it lies on its leading atom. The distortion that traps the electron costs 0.04 eV, so that its light would peak at 1.48 eV.", "The charge 0 is stable by only 0.06 eV, which is within this method's error, so it may not be stable at all. Only the nearest neighbours are listed, so longer bonds may be left out."]}, "run_times": {"this_property": ["Our DFT code, r²SCAN single point, 2 runs (8 atoms): 8 s (48 k-points) and 55 s (200 k-points) on 4 vCPUs.", "Our DFT code, r²SCAN single point with band energies, 3 runs (8 atoms): from 7 s (48 k-points, bands at 20 k-points) to 31 s (48 k-points, bands at 106 k-points) on 4 vCPUs, summing to 51 s.", "Our DFT code, HSE06 single point with band energies (8 atoms, 75 k-points, bands at 3 k-points): 91 s on 16 vCPUs (AMD EPYC).", "Our DFT code, r²SCAN DFPT Γ-point phonons, permittivity and Born charges with their ground state (8 atoms, 128 k-points, further k-points of its own for the field's response): 1.9 min on 16 vCPUs (AMD EPYC).", "pydefect, finite-size charge corrections, 29 runs: 2 to 3 s each on 4 vCPUs, summing to 76 s.", "Its runs, timed or not, include those on the perfect crystal, and any on an element, but not those behind its hull of competing phases."]}}